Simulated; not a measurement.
{"formula": "ZnS", "space_group": "P3m1", "property": "surface energy and band edges", "of": {"face": "(1 1 -2 0)", "termination": "ZnS, with ZnS at 1.91 Å beneath it as cut"}, "method": {"name": "r²SCAN on a slab, with HSE06 for the band edges that are marked so", "program": "dft", "known_error": "In our tests on ten faces, ionisation energies were on average 0.4 eV off in HSE06 and 0.8 in r²SCAN, and up to 1.1 and 1.7 too low (MgO), and seven faces' affinities 0.3 and 0.4 eV off on average, and up to 0.9 and 1.2; the surface energy is untested."}, "notes": ["The cut breaks 9.7 Zn–S (2.33 to 2.34 Å) bonds per nm², for the two new faces together.", "The slab is bare and stoichiometric. A learned potential (PET-OMat) chose its cut and starting positions, from which r²SCAN relaxed it, with its middle held. A reconstruction may have been missed.", "The remaining notes are on the crystal's structure and ground state.", "The gap in r²SCAN is typically 20 to 30% too narrow, by our tests."], "structure": {"cell": {"a": 3.81, "c": 24.91}, "sites": [["Zn", "1a", 0, 0, 0], ["Zn", "1a", 0, 0, 0.2504], ["Zn", "1a", 0, 0, 0.6253], ["Zn", "1b", "1/3", "2/3", 0.1251], ["Zn", "1b", "1/3", "2/3", 0.3755], ["Zn", "1b", "1/3", "2/3", 0.7502], ["Zn", "1c", "2/3", "1/3", 0.5004], ["Zn", "1c", "2/3", "1/3", 0.8751], ["S", "1a", 0, 0, 0.0937], ["S", "1a", 0, 0, 0.3442], ["S", "1a", 0, 0, 0.719], ["S", "1b", "1/3", "2/3", 0.2189], ["S", "1b", "1/3", "2/3", 0.4691], ["S", "1b", "1/3", "2/3", 0.8439], ["S", "1c", "2/3", "1/3", 0.594], ["S", "1c", "2/3", "1/3", 0.9688]], "relaxed_in": "r²SCAN", "starting_structure": "a calculated one from the Materials Project", "slab": {"atoms": 144, "thickness_A": 17.1, "surface_cell": {"a": 6.6, "b": 24.91, "gamma": 90.0}}}, "values": {"surface_energy_J_per_m2": 0.54, "ionisation_energy_eV": 6.33, "electron_affinity_eV": 3.61, "ionisation_energy_hse06_eV": 6.78, "electron_affinity_hse06_eV": 3.39, "gap_at_face_eV": 2.72, "tensile_surface_stress_averaged_over_directions_N_per_m": 0.2, "outer_atoms_move_out_from_slab_middle_A": {"Zn": -0.43, "S": 0.12}}, "measured": ["Measured on ZnS (cubic, F-43m): electron affinity 3.9 eV (298 K).", "Measured on ZnS (zincblende, F-43m): electron affinity 3.9 eV.", "Measured on ZnS (phase not stated): electron affinity 3.9 eV (300 K).", "Measured on ZnS (phase not stated): ionisation energy 7.5 eV (photothreshold).", "Measured on ZnS (phase not stated): ionisation energy 7.6 eV."], "ground_state": {"method": "r²SCAN", "program": "dft", "energy_above_hull_meV_per_atom": 0, "magnetic_order": "none"}, "run_times": {"this_property": ["The learned potential PET-OMat, first guess at the structure, which DFT may not use (16 atoms): 17 s on 4 vCPUs (AMD EPYC).", "The learned potential PET-OMat, screening and relaxations of candidate slabs, 5 runs (at most 128 atoms): from 46 s (1 face) to 11 min (15 faces) on 16 vCPUs, summing to 16 min.", "r²SCAN relaxation in a fixed cell, 5 runs (cell with vacuum): from 49 s (96 atoms, 3 k-points, 3 steps) to 6.7 min (144 atoms, 10 k-points, 5 steps) on 16 vCPUs (AMD EPYC), summing to 15 min.", "r²SCAN single point, 24 runs: from 31 s (96 atoms, 2 k-points, cell with vacuum) to 29 min (144 atoms, 27 k-points, cell with vacuum) on 16 vCPUs (AMD EPYC), summing to 2.8 h.", "r²SCAN single point, 5 runs (16 atoms): from 25 s (48 k-points) to 40 s (78 k-points) on 4 vCPUs (AMD EPYC), summing to 2.5 min.", "r²SCAN single point with band energies, 2 runs (144 atoms, cell with vacuum): 5.4 min (4 k-points, bands at 11 k-points) and 20 min (30 k-points, bands at 14 k-points) on 16 vCPUs (AMD EPYC).", "r²SCAN single point with band energies (16 atoms, 36 k-points, bands at 1 k-point): 11 s on 4 vCPUs (AMD EPYC).", "HSE06 single point (16 atoms, 36 k-points): 24 s on 16 vCPUs (AMD EPYC).", "HSE06 single point, 2 runs (96 atoms, cell with vacuum): 39 min (2 k-points) and 75 min (6 k-points) on 32 vCPUs.", "Together these used 121 vCPU-hours.", "These runs were for 8 cuts of its faces together."]}}